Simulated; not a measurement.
{"formula": "Ba2YCu2InO7", "space_group": "P4/mmm", "property": "lattice thermal conductivity", "of": {"temperature_K": 300}, "method": {"name": "harmonic phonons by finite displacements in r²SCAN", "program": "Our DFT code for the forces and phonopy 4.13 for the interpolation, with our own scripts for the force constants and sums", "known_error": "In our tests of r²SCAN, 11 of 136 crystals with a measured structure had an imaginary mode, and in 7 crystals whose lowest mode was at 20i to 73i cm⁻¹, VASP's lay within 9 cm⁻¹ of it."}, "notes": ["The remaining notes are on the crystal's structure and ground state.", "r²SCAN binds monovalent Cu in oxides too weakly against divalent Cu and the metal, by about 0.1 eV for each Cu atom in our test against measurement. So it makes Cu₂O unstable against CuO and Cu, though the real one is stable.", "r²SCAN can choose the wrong magnetic order, or give one to a crystal that really has none."], "caution": "Some of these results are doubtful; see the notes after them.", "values": {"conductivity_W_per_m_K": null}, "structure": {"cell": {"a": 3.813, "c": 12.668}, "sites": [["Ba", "2g", 0, 0, 0.2931], ["Y", "1a", 0, 0, 0], ["Cu", "2h", 0.5, 0.5, 0.1255], ["In", "1d", 0.5, 0.5, 0.5], ["O", "1b", 0, 0, 0.5], ["O", "2h", 0.5, 0.5, 0.3414], ["O", "4i", 0, 0.5, 0.1133]], "relaxed_in": "r²SCAN", "starting_structure": "a calculated one from the Open Quantum Materials Database"}, "ground_state": {"method": "r²SCAN", "program": "our DFT code", "energy_above_hull_meV_per_atom": 56, "magnetic_order": "antiferromagnetic"}, "notes_on_the_results": {"notes": ["No conductivity was calculated, since the Boltzmann equation needs every phonon to be real.", "There are imaginary modes at 6 of the 6 wavevectors that were calculated. The lowest calculated mode is 204i cm⁻¹ at Z. It has 73% of its kinetic energy on O and 26% on In, and moves the atoms mostly perpendicular to c. O moves furthest. So the crystal would distort at 0 K, unless zero-point motion prevents it. Heat can make such a structure stable, which harmonic phonons can't show.", "The remaining notes are on the crystal's structure and ground state.", "Without a U, the gap in r²SCAN of a compound with moments on an open d shell can be several times too narrow."]}, "run_times": {"this_property": ["Our DFT code, r²SCAN single point, 43 runs (spin-polarised): from 52 s (26 atoms, 144 k-points) to 6.4 min (52 atoms, 72 k-points) on 16 vCPUs (Intel Xeon), summing to 2.6 h.", "Our DFT code, PBEsol+U single point, 4 runs (26 atoms, spin-polarised): from 31 s (32 k-points) to 81 s (128 k-points) on 4 vCPUs (Intel Xeon), summing to 3.5 min.", "Our DFT code, PBEsol+U search for the lowest filling of the orbitals (26 atoms, 8 k-points, spin-polarised, light settings): 1.8 min on 4 vCPUs (Intel Xeon).", "Our DFT code, PBEsol+U relaxation (26 atoms, 64 k-points, spin-polarised, 7 steps): 31 s on 16 vCPUs (Intel Xeon).", "Our DFT code, PBEsol+U single point with band energies, 3 runs (26 atoms, 100 k-points, spin-polarised): from 22 s (bands at 22 k-points) to 55 s (bands at 60 k-points) on 16 vCPUs (Intel Xeon), summing to 1.8 min.", "Our DFT code, PBEsol+U DFPT permittivity and Born charges with their ground state (26 atoms, 64 k-points, further k-points of its own for the field's response, spin-polarised): 2.3 min on 16 vCPUs (Intel Xeon).", "phonopy, phonon spectrum and thermal properties from given force constants (13 atoms): 4 s on 4 vCPUs (AMD EPYC).", "phonopy, phonon density of states from given force constants (13 atoms): 2 s on 4 vCPUs (AMD EPYC).", "Together these used 44 vCPU-hours."]}}